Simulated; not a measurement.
{"formula": "Ho2FeC4", "space_group": "Ibam", "property": "Bader charges", "method": {"name": "r²SCAN, with Bader's analysis of the density", "program": "our DFT code", "known_error": "In our tests on ten compounds of lanthanides with 4f in the core, our DFT code's charge on the lanthanide was 0.03 to 0.08 e higher than VASP's, and no other element's differed by more."}, "notes": ["Sites are numbered by element in the order of the structure's list, and are given only where an element's atoms differ by 0.05 e or more.", "A Bader charge is not an oxidation state: in a salt it's usually smaller, and in an alloy it also counts how the atoms share the space.", "Our own script averages the atoms' charges, and gives any maximum of the density on a bond between two like atoms of a non-metal or metalloid to those atoms.", "Electrons between the atoms, as in an electride, count as an atom's unless the density has a maximum there.", "The remaining notes are on the crystal's structure and ground state.", "Ho is calculated as trivalent, with its 4f electrons held in the core, so their moment and levels are left out. Its PAW file is pslibrary's, regenerated with an added f projector that was set by agreement with VASP."], "caution": "The crystal's structure or ground state is in some doubt; see the notes after the results.", "values": {"mean_charges_e": {"Ho": 1.83, "Fe": 0.62, "C": -1.07}, "charges_of_unlike_sites_e": {"C1": -1.19, "C2": -0.95}, "mean_basin_volumes_Å3": {"Ho": 14.2, "Fe": 11.2, "C": 12.1}}, "structure": {"cell": {"a": 7.434, "b": 9.533, "c": 4.981}, "sites": [["Ho", "8j", 0.157, 0.3557, 0], ["Fe", "4a", 0, 0, 0.25], ["C", "8j", 0.1619, 0.6289, 0], ["C", "8j", 0.166, 0.0779, 0]], "relaxed_in": "r²SCAN", "starting_structure": "a calculated one from the Materials Project"}, "ground_state": {"method": "r²SCAN", "program": "our DFT code", "energy_above_hull_meV_per_atom": 0, "magnetic_order_without_4f_moments": "antiferromagnetic"}, "notes_on_the_results": {"notes": ["The remaining notes are on the crystal's structure and ground state.", "DFT often gives a metal weak moments, outside its 4f shells, that the real one lacks, so this one's may not be real."]}, "run_times": {"this_property": ["Our DFT code, r²SCAN single point with Bader charges (28 atoms, 288 k-points, spin-polarised): 65 s on 16 vCPUs (AMD EPYC)."]}}